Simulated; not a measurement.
{"formula": "BaHgO2", "space_group": "R-3m", "property": "spin–orbit splittings at the band edges", "method": {"name": "r²SCAN with spin–orbit coupling", "program": "dft", "known_error": "In our tests on 11 semiconductors with no atom heavier than tellurium, r²SCAN's split-off energies were typically 5% under the measured ones (in Carrier and Wei, arXiv:cond-mat/0403409), while its gaps are usually too narrow, and its spin splittings have had only one test against measurement (Sakano et al., arXiv:1205.3005)."}, "notes": ["The bands, and so the gap, were made self-consistent with spin–orbit coupling, with no atom moved.", "The crystal has an inversion, which with time reversal keeps every level twofold, so no band's spins are split.", "Coordinates of k are in the reciprocal axes of the conventional cell.", "The remaining notes are on the crystal's structure and ground state.", "The gap in r²SCAN is typically 20 to 30% too narrow, by our tests."], "caution": "The crystal's structure or ground state is in some doubt; see the notes after the results.", "values": {"r²SCAN_gap_without_the_coupling_eV": 2.89, "r²SCAN_gap_with_the_coupling_eV": 2.89, "valence_top_at": "zone-boundary point k = (0.5, 0, 0.5)", "conduction_bottom_at": "Γ", "valence_spin_splitting_meV": 0, "valence_spin_splitting_coefficient_α_eV_Å": 0, "conduction_spin_splitting_meV": 0, "conduction_spin_splitting_coefficient_α_eV_Å": 0}, "structure": {"cell": {"a": 4.125, "c": 19.403}, "sites": [["Ba", "3a", 0, 0, 0], ["Hg", "3b", 0, 0, 0.5], ["O", "6c", 0, 0, 0.3988]], "relaxed_in": "r²SCAN", "starting_structure": "a calculated one from the Materials Project"}, "ground_state": {"method": "r²SCAN", "program": "dft", "energy_above_hull_meV_per_atom": 0, "magnetic_order": "none"}, "notes_on_the_results": {"notes": ["Without the coupling, neither edge is a threefold level that lies clear of the other bands, so no split-off energy is given.", "The remaining notes are on the crystal's structure and ground state.", "Only estimates put some other structures of this formula higher, so one may still be lower. They rest partly on a stored DFT result in the DFT code's r²SCAN+rVV10, shifted by a fit to the scale of the DFT code's r²SCAN, and partly on structures that a learned potential relaxed, and DFT didn't."]}, "run_times": {"this_property": ["r²SCAN+SOC single point with band energies (4 atoms, 108 k-points, with a search for the band edges over many further k-points): 6 s on 16 vCPUs (AMD EPYC)."]}}